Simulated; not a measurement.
{"formula": "C4H8CdO6", "space_group": "P2_1/c", "property": "electric field gradients and quadrupole couplings", "method": {"name": "r²SCAN+rVV10", "program": "dft", "known_error": "In our tests on 74 crystals, 83 quadrupole couplings of various elements lay typically 10% from the measured ones, and within 25% four times in five, though small ones can be far off."}, "notes": ["The gradients are for atoms at rest. Vzz is the tensor's principal value of largest size. A coupling is the size of eQVzz/h, for the isotope's tabulated quadrupole moment Q (Stone, IAEA, INDC(NDS)-0833, 2021). A site's number counts its element's sites in the structure's order.", "Our tests had no ²H. Where water or a CH₃, NH₃ or NH₄ group turns, a measured coupling is an average, and can be far smaller.", "The remaining notes are on the crystal's structure and ground state.", "The gap in r²SCAN+rVV10 is typically 20 to 30% too narrow, by our tests."], "caution": "Some of these results are doubtful; see the notes after them.", "structure": {"cell": {"a": 7.104, "b": 14.671, "c": 7.925, "beta": 126.21}, "sites": [["Cd", "4e", 0.1012, 0.1971, 0.094], ["H", "4e", 0.0451, 0.5044, 0.199], ["H", "4e", 0.2299, 0.6597, 0.8281], ["H", "4e", 0.2526, 0.5738, 0.7256], ["H", "4e", 0.2638, 0.5687, 0.4076], ["H", "4e", 0.2907, 0.497, 0.0563], ["H", "4e", 0.406, 0.0595, 0.791], ["H", "4e", 0.4475, 0.1923, 0.941], ["H", "4e", 0.5462, 0.21, 0.8107], ["C", "4e", 0.0775, 0.6387, 0.12], ["C", "4e", 0.1856, 0.5523, 0.2444], ["C", "4e", 0.3613, 0.5082, 0.2199], ["C", "4e", 0.4169, 0.0621, 0.1857], ["O", "4e", 0.0293, 0.1915, 0.3345], ["O", "4e", 0.0899, 0.6586, -0.0269], ["O", "4e", 0.2381, 0.6414, 0.7141], ["O", "4e", 0.2755, 0.0398, 0.2258], ["O", "4e", 0.3765, 0.1297, 0.0695], ["O", "4e", 0.4574, 0.2375, 0.8552]], "relaxed_in": "r²SCAN+rVV10", "starting_structure": "a measured one from the Crystallography Open Database"}, "values": {"sites": {"Cd": {"Vzz_1e21_V_per_m2": -3.51, "asymmetry": 0.92}, "H1": {"Vzz_1e21_V_per_m2": 2.72, "asymmetry": 0.03, "isotope": "2H", "quadrupole_coupling_size_MHz": 0.188, "highest_NQR_line_MHz": 0.142}, "H2": {"Vzz_1e21_V_per_m2": 3.67, "asymmetry": 0.11, "isotope": "2H", "quadrupole_coupling_size_MHz": 0.254, "highest_NQR_line_MHz": 0.197}, "H3": {"Vzz_1e21_V_per_m2": 2.86, "asymmetry": 0.14, "isotope": "2H", "quadrupole_coupling_size_MHz": 0.197, "highest_NQR_line_MHz": 0.155}, "H4": {"Vzz_1e21_V_per_m2": 2.81, "asymmetry": 0.06, "isotope": "2H", "quadrupole_coupling_size_MHz": 0.194, "highest_NQR_line_MHz": 0.149}, "H5": {"Vzz_1e21_V_per_m2": 2.72, "asymmetry": 0.06, "isotope": "2H", "quadrupole_coupling_size_MHz": 0.188, "highest_NQR_line_MHz": 0.144}, "H6": {"Vzz_1e21_V_per_m2": 2.77, "asymmetry": 0.04, "isotope": "2H", "quadrupole_coupling_size_MHz": 0.192, "highest_NQR_line_MHz": 0.146}, "H7": {"Vzz_1e21_V_per_m2": 3.3, "asymmetry": 0.14, "isotope": "2H", "quadrupole_coupling_size_MHz": 0.228, "highest_NQR_line_MHz": 0.179}, "H8": {"Vzz_1e21_V_per_m2": 3.74, "asymmetry": 0.11, "isotope": "2H", "quadrupole_coupling_size_MHz": 0.258, "highest_NQR_line_MHz": 0.201}, "C1": {"Vzz_1e21_V_per_m2": 4.08, "asymmetry": 0.46}, "C2": {"Vzz_1e21_V_per_m2": 0.81, "asymmetry": 0.75}, "C3": {"Vzz_1e21_V_per_m2": 0.89, "asymmetry": 0.73}, "C4": {"Vzz_1e21_V_per_m2": 4.15, "asymmetry": 0.41}, "O1": {"Vzz_1e21_V_per_m2": 10.4, "asymmetry": 0.77, "Vzz_axis": "towards a neighbouring C", "isotope": "17O", "quadrupole_coupling_size_MHz": 6.47, "highest_NQR_line_MHz": 1.78}, "O2": {"Vzz_1e21_V_per_m2": -11.3, "asymmetry": 0.61, "Vzz_axis": "at 86° to its shortest bond (to C)", "isotope": "17O", "quadrupole_coupling_size_MHz": 7.0, "highest_NQR_line_MHz": 1.98}, "O3": {"Vzz_1e21_V_per_m2": -12.0, "asymmetry": 0.78, "Vzz_axis": "at 85° to the line to its nearest atom, an H", "isotope": "17O", "quadrupole_coupling_size_MHz": 7.41, "highest_NQR_line_MHz": 2.03}, "O4": {"Vzz_1e21_V_per_m2": -11.2, "asymmetry": 0.67, "Vzz_axis": "at 88° to its shortest bond (to C)", "isotope": "17O", "quadrupole_coupling_size_MHz": 6.96, "highest_NQR_line_MHz": 1.95}, "O5": {"Vzz_1e21_V_per_m2": -10.3, "asymmetry": 0.88, "Vzz_axis": "at 86° to its shortest bond (to C)", "isotope": "17O", "quadrupole_coupling_size_MHz": 6.39, "highest_NQR_line_MHz": 1.72}, "O6": {"Vzz_1e21_V_per_m2": -13.0, "asymmetry": 0.81, "Vzz_axis": "at 86° to the line to its nearest atom, an H", "isotope": "17O", "quadrupole_coupling_size_MHz": 8.03, "highest_NQR_line_MHz": 2.19}}}, "ground_state": {"method": "r²SCAN+rVV10", "program": "dft", "energy_above_hull_meV_per_atom": 70, "magnetic_order": "none"}, "notes_on_the_results": {"notes": ["By Löwdin's projections, O2's p orbital along the axis of Vzz holds 1.82 electrons, and the two across it 1.52 each on average; O3's p orbital along the axis of Vzz holds 1.92 electrons, and the two across it 1.59 each on average; O6's p orbital along the axis of Vzz holds 1.94 electrons, and the two across it 1.59 each on average. These counts move charge from anions to cations, so they compare only between sites with like neighbours, and to about 0.03 electron. In our tests such counts followed large changes of a gradient, but not always those of about 10%.", "Where the asymmetry is near 1, Vzz's sign and axis say little.", "The remaining notes are on the crystal's structure and ground state.", "The crystal's relaxation moved far from the starting structure.", "Its volume ends 8% smaller than in the measured structure from which it began. The calculation leaves out thermal and zero-point expansion."]}, "run_times": {"this_property": ["r²SCAN+rVV10 single point with electric field gradients (76 atoms, 60 k-points): 27 s on 16 vCPUs (AMD EPYC).", "r²SCAN+rVV10 single point (76 atoms, 60 k-points): 42 s on 16 vCPUs (AMD EPYC).", "Together these used 18 vCPU-minutes."]}}